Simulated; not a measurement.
{"formula": "Cu2NiPS4", "space_group": "I-4", "property": "band gap and magnetic moments under pressure", "method": {"name": "r²SCAN, from cells of slightly less and more volume with the shape and atoms relaxed, at 0 K", "program": "dft", "known_error": "In our tests of r²SCAN on nine mostly stiff crystals without moments, the gap's dE/d ln V was on average 1.0 eV from the measured one and its dE/dP 7 meV per GPa, though a soft crystal's error per GPa can be many times that, and those tests say nothing of a magnet's slopes."}, "notes": ["The remaining notes are on the crystal's structure and ground state.", "r²SCAN can choose the wrong magnetic order, or give one to a crystal that really has none."], "caution": "The crystal's structure or ground state is in some doubt; see the notes after the results.", "values": {"gap_slope_with_pressure_meV_per_GPa": -18.1, "gap_slope_with_log_volume_eV": 1.59, "least_direct_gap_slope_with_log_volume_eV": 1.24, "log_moment_slope_with_log_volume": 0.76, "hydrostatic_bulk_modulus_GPa": 87.5}, "structure": {"cell": {"a": 5.133, "c": 10.296}, "sites": [["Cu", "2a", 0, 0, 0], ["Cu", "2c", 0, 0.5, 0.25], ["Ni", "2b", 0, 0, 0.5], ["P", "2d", 0, 0.5, 0.75], ["S", "8g", 0.2298, 0.2611, 0.629]], "relaxed_in": "r²SCAN", "starting_structure": "a calculated one from the Alexandria database"}, "ground_state": {"method": "r²SCAN", "program": "dft", "energy_above_hull_meV_per_atom": 82, "band_gap_eV": 0.21, "magnetic_order": "antiferromagnetic"}, "notes_on_the_results": {"notes": ["With 1% less and more volume (steps of 0.01 in ln V), and the shape and atoms relaxed, in the same magnetic order, the pressure changes by +0.90 and −0.85 GPa, which is a bulk modulus of 87.5 GPa. Each 1% of volume changes a by 0.35% and c by 0.29%.", "The r²SCAN gap changes by −17 meV when squeezed and by +15 meV when stretched, so dE/d ln V is 1.59 eV and dE/dP is −18.1 meV per GPa.", "The least direct gap changes by −13 meV when squeezed and by +12 meV when stretched, so its dE/d ln V is 1.24 eV and its dE/dP is −14.2 meV per GPa.", "The integral of the spin density's size, which is 0.14 μB per atom, changes by −0.77% when squeezed and by +0.76% when stretched, so d ln m/d ln V is 0.76.", "The remaining notes are on the crystal's structure and ground state.", "In its magnetic order, a distortion strains the crystal by up to 2.8% and shifts atoms by up to 0.04 Å, which is averaged out in the structure that is given.", "Calculated moments can open a gap as narrow as this crystal's in one that is really a metal, as r²SCAN's do in TaSe₂, though a real gap may also be wider."]}, "run_times": {"this_property": ["r²SCAN relaxation in a fixed cell, 7 runs (16 atoms, 144 k-points, spin-polarised): from 45 s (1 step) to 2.5 min (4 steps) on 16 vCPUs (Intel Xeon), summing to 12 min.", "r²SCAN single point with band energies, 3 runs (16 atoms, 144 k-points, bands at 147 k-points, spin-polarised): 77 s to 1.7 min each on 16 vCPUs (Intel Xeon), summing to 4.3 min.", "Together these used 4.2 vCPU-hours."]}}